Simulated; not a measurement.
{"formula": "Mg6ZnCoO8", "space_group": "P4/mmm", "property": "phonon spectrum", "method": {"name": "harmonic phonons by finite displacements in r²SCAN+U", "program": "The DFT code for the forces and phonopy 4.13 for the interpolation, with our own scripts for the force constants and sums", "known_error": "In our tests of r²SCAN on magnetic insulators, mostly with a U, the highest optical frequency at Γ, without any longitudinal shift, was typically 1% from the measured one and at worst 35% (17 crystals), and the entropy, which lacks the spins' part, up to 22% too low (4)."}, "notes": ["The force constants are from frozen waves at 6 distinct wavevectors, on a superlattice that is at least 8 Å across.", "Its magnetic state has less symmetry than its space group, as has any distortion that comes with it, which can split modes, and where it makes two kinds of one named point, the softer is listed.", "The LO–TO splitting is from Born charges and ε∞ found by perturbation theory with PBEsol+U, on the crystal as relaxed in PBEsol+U, with a U of 3.32 eV on Co, so the longitudinal modes and the highest frequency are less sure than the rest.", "The optical frequencies at Γ are without the shift of the longitudinal modes.", "On a superlattice under 10 Å across the displacements may be off by 5% or more, since it has few of the long waves on which they rest.", "The sums over the modes are given whether or not the crystal survives to each temperature, and leave out anharmonicity, thermal expansion and the spins' part.", "An instability between the calculated wavevectors could be missed, as could a weak one to a uniform strain.", "The Debye temperature is that of a Debye spectrum with the same mean frequency, and can lie far from the usual one, which rests on the sound waves.", "The dispersion's lines are in the reciprocal axes of the conventional cell, and run from Γ up to the wave that doubles the primitive cell. A point with * is interpolated, which is least sure for the lowest branches, and can make a real mode imaginary. At ζ = 0 the longitudinal modes have their shift for that direction. On a superlattice under 10 Å across, a low mode with * can be off by half or more, as one was in our test of HfVGe. The moments make some equivalent directions unlike. Each line is only one of those, and its indices don't say which.", "The remaining notes are on the crystal's structure and ground state.", "In our tests on oxides, the gap in r²SCAN with a U missed measured ones by 0.5 eV on average, and was about as often too wide as too narrow.", "r²SCAN+U can choose the wrong magnetic order, or give one to a crystal that really has none."], "caution": "Some of these results are doubtful; see the notes after them.", "values": {"has_imaginary_modes": false, "highest_frequency_cm-1": 688, "optical_frequencies_at_gamma_cm-1": [155, 158, 179, 194, 195, 207, 207, 252, 268, 269, 276, 320, 320, 320, 328, 331, 365, 370, 370, 372, 378, 396, 400, 401, 405, 405, 406, 407, 427, 429, 433, 434, 436, 438, 442, 444, 477, 478, 487, 487, 523, 536, 537, 586, 625], "highest_longitudinal_frequency_at_gamma_cm-1": 678, "frequencies_at_zone_boundary_cm-1": {"Z": [95, 96, 112, 112, 143, 176, 187, 190, 192, 218, 223, 269, 269, 298, 307, 319, 320, 324, 327, 365, 367, 374, 377, 390, 390, 404, 405, 407, 419, 421, 428, 428, 436, 437, 437, 439, 443, 448, 450, 451, 507, 508, 509, 531, 532, 568, 647, 688], "X": [145, 151, 166, 176, 189, 218, 232, 244, 253, 263, 285, 288, 311, 314, 315, 317, 318, 323, 342, 349, 355, 357, 368, 369, 390, 392, 393, 393, 395, 407, 408, 419, 434, 434, 436, 442, 444, 446, 486, 486, 487, 487, 560, 564, 565, 569, 608, 608], "R": [151, 154, 174, 182, 185, 204, 241, 250, 252, 253, 258, 269, 310, 317, 333, 334, 335, 335, 357, 357, 358, 364, 371, 376, 390, 390, 390, 393, 393, 401, 401, 404, 405, 417, 418, 419, 465, 466, 480, 480, 503, 503, 528, 533, 586, 591, 613, 616], "A": [162, 163, 168, 200, 234, 237, 252, 260, 262, 262, 263, 264, 271, 271, 280, 284, 287, 312, 349, 352, 353, 353, 363, 364, 373, 374, 374, 387, 390, 395, 395, 396, 396, 397, 442, 447, 465, 465, 487, 489, 557, 557, 582, 582, 582, 586, 589, 590], "M": [162, 163, 168, 202, 232, 234, 249, 258, 263, 263, 266, 268, 284, 298, 299, 302, 302, 312, 314, 333, 333, 334, 348, 348, 354, 354, 355, 357, 364, 364, 408, 410, 442, 443, 450, 458, 480, 480, 513, 515, 558, 559, 569, 571, 571, 579, 584, 585]}, "dispersion_cm-1": {"(ζ, 0, 0)": {"ζ = 0": [0, 0, 0, 156, 159, 179, 195, 196, 207, 207, 252, 268, 270, 276, 320, 320, 321, 328, 331, 368, 369, 370, 377, 394, 397, 400, 405, 405, 406, 407, 427, 429, 433, 434, 436, 438, 442, 444, 477, 477, 487, 487, 523, 536, 537, 586, 625, 645], "ζ = 1/4*": [99, 102, 144, 175, 177, 192, 199, 207, 211, 248, 274, 281, 290, 299, 302, 306, 312, 349, 356, 358, 366, 374, 376, 382, 386, 391, 393, 399, 407, 410, 410, 417, 423, 431, 435, 436, 449, 455, 466, 475, 511, 514, 516, 523, 556, 589, 613, 639], "ζ = 1/2": [145, 151, 166, 176, 189, 218, 232, 244, 253, 263, 285, 288, 311, 314, 315, 317, 318, 323, 342, 349, 355, 357, 368, 369, 390, 392, 393, 393, 395, 407, 408, 419, 434, 434, 436, 442, 444, 446, 486, 486, 487, 487, 560, 564, 565, 569, 608, 608]}, "(ζ, ζ, 0)": {"ζ = 0": [0, 0, 0, 156, 158, 179, 195, 195, 207, 207, 252, 269, 269, 276, 320, 320, 321, 328, 331, 369, 370, 372, 376, 392, 398, 401, 405, 405, 406, 407, 427, 429, 433, 434, 436, 438, 442, 444, 477, 477, 487, 487, 523, 536, 537, 586, 625, 644], "ζ = 1/4*": [116, 135, 171, 179, 179, 197, 218, 221, 224, 253, 267, 286, 290, 302, 304, 316, 320, 329, 337, 351, 359, 374, 385, 385, 391, 392, 394, 396, 399, 402, 407, 414, 420, 429, 431, 439, 443, 449, 456, 481, 507, 537, 539, 549, 564, 597, 611, 643], "ζ = 1/2": [162, 163, 168, 202, 232, 234, 249, 258, 263, 263, 266, 268, 284, 298, 299, 302, 302, 312, 314, 333, 333, 334, 348, 348, 354, 354, 355, 357, 364, 364, 408, 410, 442, 443, 450, 458, 480, 480, 513, 515, 558, 559, 569, 571, 571, 579, 584, 585]}, "(0, 0, ζ)": {"ζ = 0": [0, 0, 0, 155, 158, 181, 195, 195, 207, 207, 259, 268, 269, 276, 320, 320, 320, 328, 331, 367, 369, 370, 372, 382, 400, 401, 405, 405, 406, 407, 427, 429, 433, 434, 436, 438, 442, 443, 477, 478, 487, 487, 516, 536, 537, 581, 625, 678], "ζ = 1/4*": [54, 54, 81, 141, 143, 183, 190, 192, 214, 217, 229, 269, 269, 283, 319, 320, 322, 322, 327, 366, 367, 372, 375, 393, 394, 396, 404, 405, 413, 414, 430, 430, 432, 435, 436, 438, 440, 446, 462, 463, 500, 501, 512, 534, 535, 573, 638, 683], "ζ = 1/2": [95, 96, 112, 112, 143, 176, 187, 190, 192, 218, 223, 269, 269, 298, 307, 319, 320, 324, 327, 365, 367, 374, 377, 390, 390, 404, 405, 407, 419, 421, 428, 428, 436, 437, 437, 439, 443, 448, 450, 451, 507, 508, 509, 531, 532, 568, 647, 688]}}, "density_of_states": {"bin_width_cm-1": 40, "percent_of_modes": [0, 0, 1, 4, 7, 5, 8, 9, 9, 16, 17, 7, 4, 5, 4, 3, 1, 0]}, "mean_frequency_cm-1": 370, "mean_frequency_by_element_cm-1": {"Mg": 342, "Zn": 185, "Co": 224, "O": 432}, "debye_temperature_of_the_mean_frequency_K": 710, "widest_gap_cm-1": 0, "zero_point_energy_meV_per_atom": 68.8, "vibrational_free_energy_meV_per_atom": {"50 K": 69, "100 K": 68, "200 K": 63, "298 K": 50, "600 K": -24, "1000 K": -178}, "vibrational_entropy_J_per_K_mol_atoms": {"50 K": 0.3, "100 K": 2.1, "200 K": 8.8, "298 K": 15.5, "600 K": 30.5, "1000 K": 42.7}, "isochoric_heat_capacity_J_per_K_mol_atoms": {"50 K": 0.9, "100 K": 5.2, "200 K": 14.4, "298 K": 19.0, "600 K": 23.2, "1000 K": 24.3}, "isochoric_specific_heat_at_298_K_J_per_g_K": 0.765, "mean_on_site_force_constant_N_per_m": {"Mg": 183, "Zn": 152, "Co": 199, "O": 186}, "rms_displacement_along_one_axis_at_298_K_Å": {"Mg": 0.065, "Zn": 0.068, "Co": 0.061, "O": 0.065}, "rms_displacement_along_one_axis_at_0_K_Å": {"Mg": 0.047, "Zn": 0.039, "Co": 0.038, "O": 0.052}, "rms_displacement_by_axis_at_298_K_Å": {"Mg": {"c": 0.064, "perpendicular to c": 0.065}, "Zn": {"c": 0.068, "perpendicular to c": 0.067}, "Co": {"c": 0.061, "perpendicular to c": 0.061}, "O": {"c": 0.065, "perpendicular to c": 0.065}}}, "structure": {"cell": {"a": 4.223, "c": 8.436}, "sites": [["Mg", "1a", 0, 0, 0], ["Mg", "1c", 0.5, 0.5, 0], ["Mg", "4i", 0, 0.5, 0.2506], ["Zn", "1b", 0, 0, 0.5], ["Co", "1d", 0.5, 0.5, 0.5], ["O", "2e", 0, 0.5, 0.5], ["O", "2f", 0, 0.5, 0], ["O", "2g", 0, 0, 0.2477], ["O", "2h", 0.5, 0.5, 0.2476]], "relaxed_in": "r²SCAN+U (U = 2.3 eV on Co)", "starting_structure": "a calculated one from the Alexandria database"}, "ground_state": {"method": "r²SCAN+U", "program": "dft", "energy_above_hull_meV_per_atom": 14, "magnetic_order": "antiferromagnetic"}, "notes_on_the_results": {"notes": ["The zone's boundary is listed only where a wave doubles the cell. The softest mode there has 40% of its kinetic energy on Zn, 29% on Co, 18% on O and 12% on Mg, and moves the atoms mostly perpendicular to c. Zn moves furthest.", "The spectrum has no gap wider than 6 cm⁻¹.", "The forces are those of its calculated antiferromagnetic order at 0 K.", "Its d or f orbitals are ordered, and how its modes split depends on which of their states the search found."]}, "run_times": {"this_property": ["r²SCAN+U single point, 134 runs (spin-polarised): from 28 s (32 atoms, 64 k-points) to 3.2 min (64 atoms, 32 k-points) on 16 vCPUs (Intel Xeon), summing to 3.0 h.", "PBEsol+U single point, 2 runs (32 atoms, 36 k-points, spin-polarised): 35 to 48 s each on 4 vCPUs (Intel Xeon).", "PBEsol+U search for the lowest filling of the orbitals (32 atoms, 8 k-points, spin-polarised, light settings): 2.7 min on 4 vCPUs (Intel Xeon).", "PBEsol+U relaxation, 2 runs (32 atoms, spin-polarised): 21 s (36 k-points, 6 steps) and 32 s (140 k-points, 2 steps) on 16 vCPUs (Intel Xeon).", "PBEsol+U single point with band energies, 2 runs (32 atoms, 140 k-points, spin-polarised): 22 s (bands at 25 k-points) and 1.7 min (bands at 97 k-points) on 16 vCPUs (Intel Xeon).", "PBEsol+U DFPT permittivity and Born charges with their ground state (32 atoms, 60 k-points, further k-points of its own for the field's response, spin-polarised): 3.1 min on 16 vCPUs (Intel Xeon).", "phonopy, phonon spectrum and thermal properties from given force constants (16 atoms): 6 s on 4 vCPUs (AMD EPYC).", "phonopy, phonon density of states from given force constants (16 atoms): 4 s on 4 vCPUs (AMD EPYC).", "phonopy, phonon dispersion from given force constants (16 atoms): 2 s on 4 vCPUs (AMD EPYC).", "Together these used 49 vCPU-hours."]}}